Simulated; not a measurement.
{"formula": "K2WBr4F2", "space_group": "C2/m", "property": "effective masses", "method": {"name": "r²SCAN+U+rVV10 without spin–orbit coupling or phonons, as the bare bands' conductivity masses, averaged over each edge's carriers at 300 K", "program": "The DFT code and BoltzTraP2 26.3.1"}, "notes": ["A carrier's mass is the harmonic mean over directions.", "The distance to the next band is the least at one k-point, among the states within 0.1 eV of the edge.", "The masses are averaged over magnetic domains.", "Spin–orbit coupling on its heavy atoms can change the masses markedly.", "The moments are held in their order, which a real crystal may have lost at 300 K. Another order, even of nearly the same energy, can halve or double a heavy mass.", "Values are capped at 50 mₑ. A heavier mass is only rough, and the interpolation's noise can make it far too light.", "These masses can depend strongly on the U, and with the same U two codes differed by a quarter in one of our tests. Real carriers in such a crystal may hop as small polarons, which are left out.", "The remaining notes are on the crystal's structure and ground state.", "The magnetic orders were compared without spin–orbit coupling, which is strong on W, and can change which is lowest.", "r²SCAN+U+rVV10 can choose the wrong magnetic order, or give one to a crystal that really has none."], "caution": "Some of these results are doubtful; see the notes after them.", "structure": {"cell": {"a": 11.559, "b": 7.354, "c": 7.235, "beta": 129.29}, "sites": [["K", "4i", 0.2534, 0, 0.6965], ["W", "2a", 0, 0, 0], ["Br", "8j", 0.0362, 0.2465, 0.7894], ["F", "4i", 0.2107, 0, 0.2761]], "relaxed_in": "r²SCAN+U+rVV10 (U = 3 eV on W)", "starting_structure": "a calculated one from the Alexandria database"}, "values": {"electron_mass_mₑ": 38, "electron_masses_by_direction_mₑ": {"at 4° from a": 21, "along b": 46, "at 4° from the normal to the ab plane": "over 50"}, "electron_density_of_states_mass_mₑ": 15, "effective_density_of_conduction_states_at_300_K_per_cm3": 1.5e+21, "distance_to_the_next_conduction_band_of_its_spin_eV": 0.98, "hole_mass_mₑ": 5.5, "hole_masses_by_direction_mₑ": {"at 10° from the normal to the bc plane": 3.1, "along b": 8.6, "at 10° from c": 9.4}, "hole_density_of_states_mass_mₑ": 5.1, "effective_density_of_valence_states_at_300_K_per_cm3": 2.9e+20, "distance_to_the_next_valence_band_of_its_spin_eV": 0.53}, "ground_state": {"method": "r²SCAN+U+rVV10", "program": "dft", "energy_above_hull_meV_per_atom": 11, "magnetic_order": "antiferromagnetic"}, "notes_on_the_results": {"notes": ["Electrons: 21.2 mₑ at 4° from a, 46.1 along b and 99 at 4° from the normal to the ab plane, with a harmonic mean of 37.9. Their density-of-states mass, with all bands and valleys, is 15.3 mₑ. At the edge's own wavevector, the next band of its spin lies 0.99 eV higher. Among the states within 0.1 eV of the edge, that vertical distance falls to about 0.98 eV.", "The magnetic cell is twice as large as the crystal's primitive cell. That folds the bands, so the next band can be the same one, brought from another wavevector.", "The remaining notes are on the crystal's structure and ground state.", "The crystal's relaxation moved far from the starting structure.", "The lowest calculated mixture of competing phases rests on the fitted energy of W, with which that metal's compounds are usually off by 0.1 eV for each of its atoms, and seldom by over 0.3. Alloys and other metal-rich compounds of W are left out in r²SCAN+U+rVV10, and one of them might lower the mixture.", "The gap in r²SCAN+U+rVV10 may be too narrow, but a U on Mo or W can also open a gap in a crystal that is really a metal."], "on_the_method": {"known_error": "We have no test on magnets or on bands as narrow as its electrons' and holes', whose masses depend strongly on the functional and the U, and whose real carriers often hop as small polarons."}}, "run_times": {"this_property": ["r²SCAN+U+rVV10 single point with band energies, 4 runs (18 atoms, 90 k-points, spin-polarised): from 18 s (bands at 56 k-points) to 64 s (bands at 246 k-points) on 16 vCPUs, summing to 2.7 min.", "BoltzTraP2, band interpolation and Boltzmann transport (18 atoms, 4 bands, 262 irreducible k-points): 3 s on 4 vCPUs (Intel Xeon).", "Together these used 43 vCPU-minutes."]}}